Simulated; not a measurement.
{"material": "A free film of tetragonal (P4₂/nmc) Hf0.5Zr0.5O2 with (001) faces, 4 layers of cations thick, at its crystal's own lattice, with 2 × (O replaced by 2 F) on each face of the cell", "series": ["A free film of tetragonal (P4₂/nmc) Hf0.5Zr0.5O2 with (001) faces, 4 layers of cations thick, at its crystal's own lattice, with both faces ended alike. What changes is the ending.", "A free film of tetragonal (P4₂/nmc) Hf0.5Zr0.5O2 with (001) faces, at its crystal's own lattice, with 2 × (O replaced by 2 F) on each face of the cell. What changes is the thickness.", "A free film of a compound in the phase tetragonal (P4₂/nmc) with (001) faces, 4 layers of cations thick, at its crystal's own lattice, with 2 × (O replaced by 2 F) on each face of the cell. What changes is the compound.", "A free film of Hf0.5Zr0.5O2 with faces that come from the fluorite cube's {100}, 4 layers of cations thick, at its crystal's own lattice, with 2 × (O replaced by 2 F) on each face of the cell. What changes is the phase and its face."], "method": "Plane-wave PAW DFT in VASP 6.6.1, with static nuclei and a 600 eV cutoff, on a neutral periodic film of Zr4Hf4O12F8 with 14 Å of vacuum and a dipole correction. It was cut from the crystal's r²SCAN+rVV10 structure (indexed on a cell of 3.580, 3.580 and 5.181 Å at 90.0°, 90.0° and 90.0°), with a face of 5.063 × 5.063 Å at 90.0°. Hf and Zr fill alternate planes, which cross the film. Energies are on a 2×2 k-mesh that is shifted off Γ. Levels are on a 2×2 one with Γ, which can miss a band's edge, and so are HSE06's energies, as differences from r²SCAN+rVV10's. One-shot HSE06 is HSE06's energy and levels on r²SCAN+rVV10's orbitals, without self-consistency. There is no vibrational energy, substrate or electrode. The learned potential PET-MAD, with an electrostatic term of ours, relaxed 519 arrangements of a face on 1 cut of the crystal, with the inside held, and then 59 whole films. It also relaxed 3 starts made from the forms that like films take at another thickness or strain, in a smaller cell or in a like compound, or from its own with Hf and Zr exchanged. This film comes from such a start. With steps from PET-MAD, r²SCAN+rVV10 relaxed 3 structures, and this is the lowest. The others ended +0.25 and +0.26 eV from it. One that only DFT keeps may have little or no barrier against leaving its phase. No larger cell was searched, and no other phase unless this film or a like one fell into it. Every atom was free, with no symmetry. The other functionals' values are single points on that structure and on its crystal's. By our own marks, a film keeps its phase if at most a twentieth of its middle layers' bonds break, as few are new, and as vectors they lie within 0.3 Å of the crystal's on average, and keep 40% of the differences between their lengths. A bond that moves by over 1.2 Å counts as broken.", "known_errors": ["We have no measured energy for this sort of ending.", "The crystals' ionisation energies in HSE06, one-shot or self-consistent, against 9 from photoemission on oxides and GaN: 7% off on average (our mark is 10%), and 3 are too large in size; the changes between them are 71% off (mark 50%), and 24 of 27 go the right way. This missed our marks.", "A search with twice the effort, from another seed, found a lower form, by over 0.02 J/m², in 3 of 34 films with an ending or moved ions that keep their phase. The largest gain was 0.09 J/m², or 8% of their mean surface energy.", "The records give the forms so found, but a film with no such start may have missed as much.", "In PBEsol, Quantum ESPRESSO's energies for each area differ from VASP's by 1.1% on average, in 82 of our bare films.", "On average over the 306 of our bare Hf0.5Zr0.5O2 films that had both, one-shot HSE06 differs from self-consistent HSE06 by 0.2% in the energy for each area, +0.05 eV (+0.6%) in the ionisation energy and +0.13 eV (+2.4%) in the gap."], "doubts": ["Some of these results are doubtful; see the notes after them."], "thickness_at_the_crystal's_density_nm": 1.04, "r²SCAN+rVV10_phase": "Of the 48 bonds that its middle has as cut, it has broken 8, and it has made 0 new. As vectors they lie 0.69 Å from the crystal's, and have -7% of the differences between their lengths. The coordination there is 6.8. So it has left its phase, as it was cut. Of the compound's crystals that we calculated, each turned and strained to fit, the nearest to its middle is polar orthorhombic (Pca2₁), with the atoms a root-mean-square 0.06 Å off, and the next is non-polar orthorhombic (Pbcn), at 0.35 Å.", "energies": {"about": "The film's energy over that of its crystal and the gases, for the area of its two faces, so it's their mean. The cell takes up 8 HF and gives off 4 H2O, as free molecules at 0 K.", "excess_energy_J_per_m2": {"r²SCAN+rVV10": -1.398, "r²SCAN": -1.532, "PBEsol": -1.285, "LDA": -1.492, "one-shot HSE06": -1.382, "HSE06": -1.383}, "the_compound's_usual_phase": "monoclinic (P2₁/c)", "the_film's_energy_over_that_phase's_crystal_and_the_gases_meV_per_cation": {"r²SCAN+rVV10": -464.5, "r²SCAN": -499.2, "PBEsol": -407.4, "LDA": -512.2, "one-shot HSE06": -427.3, "HSE06": -428.8}, "its_own_crystal's_part_of_that_meV_per_cation": {"r²SCAN+rVV10": 94.5, "r²SCAN": 113.7, "PBEsol": 106.7, "LDA": 84.5, "one-shot HSE06": 125.5, "HSE06": 124.3}, "coverage": "7.80 × (O replaced by 2 F) per nm²", "energy_of_the_change_from_the_bare_film_eV": {"for": "each (O replaced by 2 F)", "r²SCAN+rVV10": -2.464, "r²SCAN": -2.355, "PBEsol": -2.131, "LDA": -2.541, "one-shot HSE06": -2.131, "HSE06": -2.132, "methods_agree_on_the_sign": "yes"}}, "r²SCAN+rVV10_stress": {"about": "The film's stress beyond its crystal's, as the mean of its two faces. It's positive where a face would shrink, and x is along the cell's first axis.", "excess_stress_N_per_m": {"xx": -0.73, "yy": -6.21, "xy": -0.24}}, "levels_eV": {"the_top's_vacuum_over_the_bottom's": {"r²SCAN+rVV10": 0.0, "r²SCAN": 0.0, "PBEsol": 0.0, "LDA": 0.0, "HSE06": 0.0}, "about_the_edges": "Against the vacuum beside each face. The film's own edges are its last filled and first empty levels, wherever in the film they lie.", "the_film's_own_edges": {"r²SCAN+rVV10": {"top": {"ionisation_energy": 8.02, "electron_affinity": 3.47}, "bottom": {"ionisation_energy": 8.02, "electron_affinity": 3.47}, "gap": 4.55}, "one-shot HSE06": {"top": {"ionisation_energy": 8.79, "electron_affinity": 2.96}, "bottom": {"ionisation_energy": 8.79, "electron_affinity": 2.96}, "gap": 5.83}, "HSE06": {"top": {"ionisation_energy": 8.84, "electron_affinity": 3.1}, "bottom": {"ionisation_energy": 8.84, "electron_affinity": 3.1}, "gap": 5.74}}}, "r²SCAN+rVV10_structure": {"about": "Coordinations are Hoppe's effective ones, with their weighted bond lengths. An anion's charge is Bader's, with its hydrogens'. A face's anions are those down to 1.2 Å under its outer layer of cations.", "space_group_within_0.05_A": "Pc", "its_cut_leaves_two_like_faces": true, "the_crystal": {"coordination": 6.7, "bond_A": 2.15, "bader_charge_e": 2.68, "anions": ["8 O on 4 cations at 2.22 Å, -1.34 e"]}, "layers_of_cations_from_the_top": {"coordination": [7.0, 6.8, 6.8, 7.0], "bond_A": [2.089, 2.131, 2.131, 2.089], "bader_charge_e": [2.77, 2.68, 2.68, 2.77]}, "spacings_between_them_A": [2.717, 2.414, 2.717], "their_changes_from_the_crystal's_percent": [4.9, -6.8, 4.9], "each_face's_anions_and_any_foreign_ones_inside": {"top": ["4 F on 2 cations at 2.10 Å, -0.74 e", "2 O on 3 cations at 2.09 Å, -1.32 e"], "bottom": ["4 F on 2 cations at 2.10 Å, -0.74 e", "2 O on 3 cations at 2.09 Å, -1.32 e"]}, "cell_A": [[5.063, 0.0, 0.0], [0.0, 5.063, 0.0], [0.0, 0.0, 24.2]], "fractional_positions": {"F": "0.2961 0.1921 0.7117; 0.7993 0.3067 0.7116; 0.2132 0.7157 0.6969; 0.7173 0.7879 0.6966; 0.7173 0.2878 0.3033; 0.2132 0.2156 0.3031; 0.7992 0.8065 0.2884; 0.2960 0.6920 0.2883", "Hf": "0.0044 0.0316 0.6623; 0.9992 0.5276 0.5496; 0.9992 0.0276 0.4505; 0.0044 0.5315 0.3377", "Zr": "0.5034 0.4705 0.6620; 0.4986 0.9762 0.5502; 0.4985 0.4762 0.4498; 0.5034 0.9704 0.3380", "O": "0.6603 0.1405 0.6193; 0.1587 0.3539 0.6184; 0.1417 0.8606 0.5920; 0.6439 0.6325 0.5912; 0.2424 0.2343 0.5072; 0.7458 0.2686 0.5070; 0.7458 0.7686 0.4930; 0.2424 0.7343 0.4928; 0.6438 0.1324 0.4088; 0.1416 0.3606 0.4080; 0.1586 0.8539 0.3816; 0.6603 0.6404 0.3807"}}, "notes_on_the_results": {"doubts": ["This film has left the phase that it was cut from, so its values are those of the lowest form that was found, and its energy for each area isn't that phase's surface energy. ", "The bare film that its change counts from is only metastable, 0.06 J/m² over one that has left the phase, in r²SCAN+rVV10."]}, "run_times": ["a crystal's r²SCAN+rVV10 relaxation in VASP, with steps from PET-MAD, 6 runs (12 to 24 atoms): 246 to 776 s each on 16 vCPUs (AMD EPYC, Intel Xeon).", "a search of the faces with the learned potential PET-MAD, 5 runs (24 to 28 atoms): 130 to 238 s each on 16 vCPUs (AMD EPYC, Intel Xeon).", "a film's r²SCAN+rVV10 relaxation in VASP, with steps from PET-MAD, 5 runs (24 to 28 atoms): 211 to 1,675 s each on 16 vCPUs (AMD EPYC).", "relaxations with the learned potential PET-MAD, 5 runs (24 to 28 atoms): 28 to 54 s each on 8 vCPUs (AMD EPYC, Intel Xeon).", "a film's single points in VASP, in r²SCAN+rVV10, r²SCAN, PBEsol and the LDA, with Bader's charges by critic2, 2 runs (24 to 28 atoms): 336 to 625 s each on 16 vCPUs (AMD EPYC).", "a film's one-shot HSE06 single point in VASP, after one in r²SCAN+rVV10, 2 runs (24 to 28 atoms): 180 to 390 s each on 16 vCPUs (AMD EPYC, Intel Xeon).", "a film's HSE06 single point in VASP, after one in r²SCAN+rVV10, 2 runs (24 to 28 atoms): 1,177 to 1,889 s each on 16 vCPUs (AMD EPYC, Intel Xeon).", "a crystal's single points in VASP, in r²SCAN+rVV10, r²SCAN, PBEsol and the LDA, with Bader's charges by critic2 (12 atoms): 248 s on 8 vCPUs (AMD EPYC).", "a crystal's one-shot HSE06 single point in VASP, after one in r²SCAN+rVV10, 3 runs (12 atoms): 81 to 210 s each on 8 vCPUs (AMD EPYC, Intel Xeon).", "a crystal's HSE06 single point in VASP, after one in r²SCAN+rVV10 (12 atoms): 675 s on 16 vCPUs (Intel Xeon).", "a crystal's single points in VASP, in r²SCAN+rVV10, r²SCAN, PBEsol and the LDA, with Bader's charges by critic2, 2 runs (12 atoms): 173 to 322 s each on 16 vCPUs (AMD EPYC).", "a crystal's HSE06 single point in VASP, after one in r²SCAN+rVV10, 2 runs (12 atoms): 929 to 1,225 s each on 32 vCPUs (AMD EPYC).", "a molecule's r²SCAN+rVV10 relaxation in VASP, and its single points in the other functionals, 2 runs (2 to 3 atoms): 457 to 496 s each on 16 vCPUs (AMD EPYC)."]}